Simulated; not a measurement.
{"formula": "V4AlSnC2", "space_group": "P-6m2", "property": "optical response and colour of a metal", "method": {"name": "r²SCAN", "program": "dft", "known_error": "In our tests on 21 metals, its reflectance near 633 nm missed the measured one by 4 percentage points in the median, but by 19 to 28 in copper, TiN and AuAl₂, and in an earlier test by 38 in VN."}, "notes": ["The spectrum is that of independent particles, without local fields or spin–orbit coupling. The free electrons' damping isn't calculated, but taken as 0.1 eV. The transitions between bands are smeared by 0.1 eV, and their lifetimes, which would smooth peaks and dips, are left out.", "A reflectance is a flat surface's at normal incidence, and the colour is that of its mirror reflection in daylight. They and ε are means over polarisations. The film is free-standing and has that mean ε, and the sunlight is AM1.5G. The sphere is far smaller than the wavelength, and a value for a range is a mean over photon energy.", "The lowest plasmon is taken as the first energy at which ε₁ rises through zero with an ε₂ under 2, or under 5 if that zero is sharp. The strongest peak of energy loss can lie far higher. Over 8 eV ε₁ often grazes zero, so the plasmon can be many eV wide, and another zero could have counted. Its energy hasn't been tested against measurement.", "The remaining notes are on the crystal's structure and ground state.", "r²SCAN puts grey tin, the reference for Sn, about 0.1 eV per atom too far below white tin, the metal (against the real difference in Mehl et al., arXiv:2010.07168). So a metal's formation energy can be about 0.1 eV too high for each Sn atom, as our fit to measured intermetallics also finds, with a wide scatter. That changes its energy above the hull only where elemental Sn is a competing phase."], "structure": {"cell": {"a": 2.987, "c": 13.026}, "sites": [["V", "2g", 0, 0, 0.3275], ["V", "2h", "1/3", "2/3", 0.1631], ["Al", "1a", 0, 0, 0], ["Sn", "1d", "1/3", "2/3", 0.5], ["C", "2i", "2/3", "1/3", 0.2454]], "relaxed_in": "r²SCAN", "starting_structure": "a calculated one, made by putting other elements into a structure from the Materials Project or the Crystallography Open Database and relaxing it with the learned potential PET-OMat"}, "values": {"unscreened_plasma_energy_of_free_electrons_eV": 3.72, "least_unscreened_plasma_energy_over_polarisations_eV": 1.71, "polarisation_of_plasmon_and_onset": "across c", "lowest_plasmon_eV": 18.03, "interband_onset_eV": null, "reflectance_percent": {"450 nm": 47, "550 nm": 51, "633 nm": 53, "650 nm": 53}, "permittivity_at_633_nm": {"ε1": 6.0, "ε2": 22}, "interband_ε2": {"0.5 eV": 44, "0.75 eV": 55, "1 eV": 33, "1.25 eV": 19, "1.5 eV": 16, "2 eV": 21, "3 eV": 14, "5 eV": 14}, "colour_CIELAB": {"L*": 77, "a*": 0, "b*": 4, "C*": 4}, "sunlight_absorbed_by_an_opaque_piece_percent": 46, "daylight_through_a_10_nm_film_percent": 23, "width_of_hyperbolic_range_eV": 0.0, "absorption_of_a_small_sphere_in_water_um2_per_um3": {"400 to 700 nm": 13, "700 to 1350 nm": 6.1}, "mean_interband_ε2_from_800_to_2500_nm": 33}, "ground_state": {"method": "r²SCAN", "program": "dft", "energy_above_hull_meV_per_atom": 53, "magnetic_order": "none"}, "notes_on_the_results": {"notes": ["The free electrons' plasma energy is 3.72 eV (4.4 across c and 1.7 along c). The plasmon is given for light polarised across c, where the crystal conducts best. That polarisation's ε₁ first rises through zero at 1.41 eV, but with an ε₂ of 11 that is too damped to count as a plasmon. The lowest zero that is sharp, or has little loss, is the plasmon at 18.03 eV.", "Up to 8 eV, the mean ε₂ of the transitions between bands has local peaks of 22 at 1.9 eV and 19 at 4.2 eV. For light polarised across c, the ε₂ of the transitions between bands is already over 1 at 0.3 eV, the lowest energy that is looked at, so no onset is given. A clear window, in which it stays under 1 just above the plasmon, is looked for only where the plasmon lies under 5 eV.", "At 633 nm, by axis, ε is 12 + 20i across c and −5.6 + 25i along c. Depending on the polarisation, it reflects 49% across c and 62% along c, a contrast of 13 points.", "Between 0.5 and 5 eV, a small sphere of it in water absorbs with its most prominent peak at 1.39 eV, where its cross-section for each volume is 9.8 μm² per μm³ and ε is −0.78 + 11i for the polarisation that absorbs most. By 5 eV that cross-section has risen further, to 34. The sphere's plasmon needs ε₁ near −3.5 and a small ε₂.", "From 0.3 eV, the lowest energy that is looked at, to 1.40 eV, ε₁ is negative for one polarisation and positive for another, and that is the widest of several such stretches. But to count as hyperbolic it has to be larger in size than ε₂ in both, and no such range is 0.05 eV wide. Within that stretch it comes nearest at 0.53 eV, where ε is −25 + 52i across c and 25 + 52i along c."]}, "run_times": {"this_property": ["r²SCAN single point with independent-particle optics (8 atoms, 900 k-points, 93 bands, k·p interpolation between the k-points): 72 s on 4 vCPUs (AMD EPYC)."]}}